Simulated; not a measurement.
{"formula": "Co2FeAl", "space_group": "Fm-3m", "property": "phonon-limited electrical resistivity", "method": {"name": "Harmonic phonons and their coupling to each spin's electrons by linear response in PBEsol, without spin–orbit coupling, and then the Boltzmann equation with the spins held in the ground state's order, whose result our own script scales to the converged plasma energies", "program": "dft", "known_error": "It leaves out magnons and disorder of the spins, and in our tests it gave 0.24 to 0.79 times the measured resistivities of seven magnets that are ordered at 300 K, and Fe's current a polarisation of 21%, against 77% measured in a film (arXiv:2412.20531)."}, "notes": ["The mesh of phonons stands for a supercell 12 Å wide.", "The current is shared between the spins by Ziman's formula, as if only phonons scattered, and no collision flipped a spin.", "Magnons and disorder of the spins are left out. They add to the resistivity and mix the two spins' currents, the more so the nearer the ordering temperature is, which isn't calculated here.", "A magnet's phonons are interpolated plainly, with no correction from the mesh for the Fermi surface, which can put λ a fifth or more off.", "These numbers are for spins that are held in order, which can itself make directions differ. If the real crystal orders only below 300 K, or not at all, then at 300 K its current isn't polarised, and any disordered moments may scatter more than the phonons do.", "It's in PBEsol since the DFT code's linear response in r²SCAN doesn't take magnets.", "The remaining notes are on the crystal's structure and ground state.", "r²SCAN can give a metal moments that are too large, or that the real one lacks, and can choose the wrong order."], "caution": "Some of these results are doubtful; see the notes after them.", "values": {"resistivity_300K_microohm_cm": 5.3, "current_weighted_mean_free_path_300K_nm": 26, "currents_spin_polarisation_towards_the_majority_percent": 70, "carriers_by_spin": {"majority": {"plasma_energy_eV": 5.2, "states_at_fermi_level_per_eV_per_atom": 0.21, "electron_phonon_coupling_lambda": 0.15, "transport_electron_phonon_coupling": 0.16}, "minority": {"plasma_energy_eV": 0.9, "states_at_fermi_level_per_eV_per_atom": 0.045, "electron_phonon_coupling_lambda": 0.024, "transport_electron_phonon_coupling": 0.03}}}, "structure": {"cell": {"a": 5.659}, "sites": [["Co", "8c", 0.25, 0.25, 0.25], ["Fe", "4a", 0, 0, 0], ["Al", "4b", 0.5, 0.5, 0.5]], "relaxed_in": "r²SCAN", "starting_structure": "a calculated one from the Materials Project"}, "ground_state": {"method": "r²SCAN", "program": "dft", "energy_above_hull_meV_per_atom": 0, "magnetic_order": "ferromagnetic"}, "notes_on_the_results": {"notes": ["The values aren't for the structure given, but for the one to which it relaxes again in PBEsol, where its volume is 1.7% smaller. The moments within its atoms' spheres are 8% smaller than the ground state's, and its net moment is 4.94 μB per formula unit, against the ground state's 5.02.", "Any mean free path isn't scaled to the converged plasma energies, and its convergence wasn't checked. With an eighth of the points on the mesh for the Fermi surface, the resistivity differs by under 1%. For any spin that carries much of the current, the full mesh's density of states is within 3% of the converged one. The phonons' own mesh wasn't refined. The phonons were calculated directly at none of the wavevectors that would double the primitive cell, so an instability there could be missed."]}, "run_times": {"this_property": ["PBEsol single point (4 atoms, 6×6×6 k-mesh, spin-polarised): 4 s on 4 vCPUs (AMD EPYC).", "PBEsol relaxation, 2 runs (4 atoms, spin-polarised): 9 s (9×9×9 k-mesh, 5 steps) and 22 s (17×17×17 k-mesh, 4 steps) on 4 vCPUs (AMD EPYC).", "PBEsol DFPT electron–phonon coupling with its ground state and Boltzmann resistivity (4 atoms, 9×9×9 k-mesh, 3×3×3 q-mesh, 24×24×24 fine k- and q-mesh, spin-polarised): 12 min on 16 vCPUs (Intel Xeon).", "Together these used 3.3 vCPU-hours."]}}